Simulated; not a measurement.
{"formula": "Pd5HgAs", "space_group": "P4/mmm", "property": "phonon-limited electrical resistivity", "method": {"name": "Harmonic phonons and their coupling to the electrons by linear response in r²SCAN, without spin–orbit coupling, and then the Boltzmann equation, whose result our own script scales to the converged plasma energy", "program": "dft", "known_error": "In our tests it gave 0.35 to 1.6 times the measured resistivities of 37 compounds, and typically 0.85 times."}, "notes": ["The mesh of phonons stands for a supercell 12 Å wide. The electrons' smearing of 0.4 eV, with which the phonons were calculated, can hide a weak charge-density wave. For the sums over the Fermi surface, the phonons and their coupling were interpolated onto a much denser mesh.", "The resistivity that is given without an axis is the inverse of the conductivity's mean over directions, the mean free path is a mean too, and the plasma energy a root mean square.", "The mean free path isn't scaled to the converged plasma energy, and its convergence with the mesh for the Fermi surface wasn't checked. With an eighth of the points on the mesh for the Fermi surface, the resistivity comes out within 1%, and the wire's differs by under 1%. The full mesh's density of states is within 3% of the converged one. The phonons' own mesh wasn't refined. At q = (0.5, 0, 0), q = (0.5, 0, 0.5), q = (0.5, 0.5, 0) and q = (0.5, 0.5, 0.5) in the reciprocal axes of the cell that is given, where a distortion would double the primitive cell, the phonons are merely interpolated, so an instability there could be missed.", "Spin–orbit coupling is left out, which may matter with Hg.", "In our tests on 20 superconductors, λ in r²SCAN was typically 1.5 times the value inferred from experiment."], "values": {"resistivity_300K_microohm_cm": 9.3, "resistivity_by_axis_300K_microohm_cm": {"a": 9.1, "c": 9.6}, "resistivity_rise_300K_percent_per_K": 0.35, "resistivity_77K_microohm_cm": 1.7, "resistivity_of_8nm_wire_along_best_of_three_axes_300K_microohm_cm": 25, "current_weighted_mean_free_path_300K_nm": 16, "drude_lifetime_300K_fs": 21, "electronic_thermal_conductivity_by_wiedemann_franz_300K_W_per_m_K": 79, "plasma_energy_eV": 5.1, "plasma_energy_by_axis_eV": {"a": 5.0, "c": 5.1}, "root_mean_square_fermi_speed_1e6_m_per_s": 0.67, "states_of_both_spins_at_fermi_level_per_eV_per_atom": 0.36, "electron_phonon_coupling_lambda": 0.2, "transport_electron_phonon_coupling": 0.21, "phonon_energy_below_which_half_of_the_transport_coupling_lies_meV": 12, "phonon_energy_below_which_half_of_the_resistivity_at_77K_lies_meV": 11}, "structure": {"cell": {"a": 4.017, "c": 7.073}, "sites": [["Pd", "1a", 0, 0, 0], ["Pd", "4i", 0, 0.5, 0.292], ["Hg", "1c", 0.5, 0.5, 0], ["As", "1b", 0, 0, 0.5]], "relaxed_in": "r²SCAN", "starting_structure": "a calculated one from the Materials Project"}, "ground_state": {"method": "r²SCAN", "program": "dft", "energy_above_hull_meV_per_atom": 0, "magnetic_order": "none"}, "notes_on_the_results": {"notes": ["In μΩ cm, the resistivity is 1207 times the transport coupling, λ_tr, over the square of the plasma energy in eV, times 0.97 for how fully 300 K excites the phonons, and times 0.96 for the rest: the current favours the states that scatter least, and the bands change within kT of the Fermi level. The rise with temperature and the value at 77 K are by Ziman's formula, which at 77 K lay 10 to 80% above the full Boltzmann equation in our tests.", "The wire is a square one along c, the best of three directions at right angles, whose walls scatter every electron diffusely. Wires in other directions may differ: in our two tests on cubic metals, they gave up to 7% more in NiAl, and about twice as much in ReO₃."]}, "run_times": {"this_property": ["r²SCAN single point, 2 runs (7 atoms): 6 s (72 k-points) and 13 s (720 k-points) on 4 vCPUs (AMD EPYC).", "r²SCAN relaxation (7 atoms, 384 k-points, 2 steps): 13 s on 4 vCPUs (AMD EPYC).", "r²SCAN DFPT electron–phonon coupling with its ground state, Boltzmann resistivity and Eliashberg equations (7 atoms, 486 k-points, 18-point q-mesh, 9,216-point fine k- and q-mesh): 11 min on 60 vCPUs (Intel Xeon).", "Together these used 11 vCPU-hours."]}}